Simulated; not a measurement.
{"formula": "WC", "space_group": "P-6m2", "property": "the elastic constants, and the bulk, shear and Young's moduli", "method": {"name": "small strains, starting from the crystal as relaxed in vdW-DF2", "program": "VASP 6.6.1", "run_in": "vdW-DF2", "as_run": ["VASP strained the relaxed crystal, in vdW-DF2."], "in_general": "The cell is strained slightly along each independent direction, its atoms are relaxed, and the elastic constants are read from the stresses, in the ground state's own method and magnetic order. The moduli are Hill's means for a dense polycrystal at 0 K. They say how a perfect crystal gives at first, and nothing of when it yields or breaks. Our DFT code, VASP or ABINIT gives the forces and stresses, and our own scripts fit the constants to them. Outside our DFT code they also relax the atoms, and they correct VASP's stress for its cutoff."}, "notes": ["VASP strained the relaxed crystal, in vdW-DF2."], "structure": {"cell": {"a": 2.978, "c": 2.894}, "sites": [["W", "1a", 0, 0, 0], ["C", "1d", "1/3", "2/3", 0.5]], "relaxed_in": "vdW-DF2", "starting_structure": "a measured one from the Crystallography Open Database"}, "values": {"bulk_modulus_in_GPa": 332, "shear_modulus_in_GPa": 245, "Young's_modulus_in_GPa": 589}, "notes_on_the_results": {"notes": ["Elastic constants in GPa (atoms relaxed under strains of about 2%, x along a and y in the plane of a and b): C₁₁ = 612, C₁₂ = 195, C₁₃ = 139, C₃₃ = 835, C₄₄ = 251.", "A polycrystal, by Hill's mean: bulk modulus 332 GPa, shear modulus 245 GPa, Young's modulus 589 GPa, Poisson's ratio 0.20."]}, "run_times": {"this_calculation": ["The learned potential PET-OMat, finite-difference Hessian to precondition DFT's relaxation, 4 runs (2 atoms): 1 to 8 s each on 4 vCPUs (Intel Xeon), summing to 18 s.", "VASP, vdW-DF2 relaxation in a fixed cell for the elastic constants, 4 runs (2 atoms, 20,412 k-points): from 51 s (1 step) to 8.2 min (2 steps) on 16 vCPUs, summing to 17 min.", "Together these used 4.5 vCPU-hours."]}}